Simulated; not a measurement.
{"material": "amorphous ZrO₂ on Si₃Ge", "family": "amorphous insulators on silicon, germanium and other cubic channels", "design": {"channel": "Si3Ge", "host": "Zr", "guest": null, "share": 0.2, "nitrogen": 0}, "what": "one periodic stack of amorphous ZrO₂ and Si₃Ge(001), with two interfaces", "formula": "Zr38Ge24O92Si64", "method": "A stack is periodic, with two abrupt interfaces on Si₃Ge(001), and has no native oxide, interlayer, hydrogen or fixed charge. The insulator has just enough extra anions to take the electrons of the faces' cut bonds. The channel is an unstrained, ordered cell of eight atoms, and not a random alloy. The insulator was melted and quenched between the faces by the learned potential PET-MAD, with every mass set to 25 u, under restraints that keep the channel whole, its back bonds free of anions, the anions apart and the film unpolarised. Then r²SCAN relaxed it for up to about eight steps at one k-point, with the channel's inner planes held, and lined up the two sides by the potentials at their atoms. The insulator's edges are medians over 6 cells of the glass alone, which PET-MAD quenched and r²SCAN relaxed. They are from PBE0 with 1/ε∞ of exact exchange, in one snapshot of PET-MAD's zero-point and 300 K vibrations. The channel's edges are HSE06's at r²SCAN's lattice, with the valence edge raised as spin–orbit coupling raises r²SCAN's. The code is our DFT code, but for the channel's lattice and spin–orbit shift and the glass's ε∞, which are VASP's.", "check_against_measurements": {"summary": "This method failed its check, against internal photoemission from one group on 12 channels and photoemission from seven groups on silicon. Between channels, a change in the insulator's conduction edge over the channel's valence edge was 0.68 eV off (root mean square), where 0.5 was allowed and predicting no change gives 0.70. A change of insulator was 0.69 eV off for electrons, against 0.64, and 0.87 for holes, against 0.92. Without silica, both were about twice as far off as predicting no change. Against internal photoemission, the conduction edges of insulators other than silica lay 0.5 eV too low on silicon, on average, and 0.5 eV too high on germanium. Barriers for holes were 0.7 eV too high on average, and Al₂O₃'s and HfO₂'s on silicon 0.9 to 2.3 eV too high. Nine of the alloy channels weren't compared, SiGe among them. The channel's gap, which the barrier for electrons subtracts, is unchecked, as are the density, the permittivity and the bonds.", "properties": {}}, "caveats": ["The potential feels no long-range field, and it sets where the ions near the interface end up, and so the interface's dipole. Melting eight pairs again in r²SCAN moved their mean barriers by up to 0.7 eV, and the standard errors leave that out.", "A stack has a gap if r²SCAN gives it over 0.3 eV at its one k-point. The others are averaged in, and the mean is unsound if they are the majority.", "By our own rule, a cell is partly crystallised if its cations' strongest Bragg peak is over half a perfect crystal's. Glassy ones have 0.15 to 0.4 of it, and some lie between.", "The hybrid's gaps of these glasses can miss those of real films by about 2 eV either way. Silica's is 9.9 eV against a measured 8.9 (Afanas'ev and Stesmans, 2000)."], "against_photoemission": "This very pair wasn't compared. In the check's ZrO₂ on Si, the insulator's conduction edge over the channel's valence edge is 0.57 eV below the median of 3 series of measurements (whose values span 1.0 eV), and the barrier for holes is 0.30 eV above the median of 3 series of measurements (whose values span 0.6 eV). This design may miss by another amount.", "this_stack": {"electron_barrier_ev": null, "hole_barrier_ev": null, "r2scan_gap_at_one_k_point_ev": 1.187}, "mean_of_all_stacks": {"electron_barrier_ev": null, "hole_barrier_ev": null, "percent_with_a_gap": 100.0}, "partly_crystallised": false, "strongest_bragg_peak_of_the_cations": 0.209, "mean_atom_of_the_channel_faces": {"bonds_to_insulator_anions": 2.062, "bonds_to_insulator_cations": 0.0, "bonds_along_the_face": 0.0, "share_with_under_four_bonds": 0.0}, "largest_force_left_ev_angstrom": 0.095, "quench_ps": 13.8, "structure_from_learned_potential": {"lattice_angstrom": [[10.99, 0.0, 0.0], [0.0, 10.99, 0.0], [0.0, 0.0, 30.185]], "sites_fractional": [["Si", 0.9842, 0.9833, 0.4614], ["Si", 0.2829, 0.2724, 0.4609], ["Si", 0.9901, 0.4735, 0.4548], ["Si", 0.2788, 0.7626, 0.4589], ["Si", 0.4826, 0.9736, 0.4661], ["Si", 0.7806, 0.2711, 0.4576], ["Si", 0.4672, 0.494, 0.4484], ["Si", 0.7883, 0.7694, 0.4506], ["Ge", 0.1302, 0.3607, 0.412], ["Si", 0.3862, 0.1237, 0.417], ["Ge", 0.1286, 0.8739, 0.4162], ["Si", 0.3688, 0.6332, 0.4044], ["Ge", 0.6258, 0.3741, 0.4141], ["Si", 0.8798, 0.1234, 0.4132], ["Ge", 0.6254, 0.8754, 0.4144], ["Si", 0.8917, 0.623, 0.4091], ["Si", 0.0003, 0.2449, 0.365], ["Ge", 0.2532, 0.0047, 0.368], ["Si", 0.0076, 0.7539, 0.3648], ["Ge", 0.2443, 0.4976, 0.3633], ["Si", 0.5023, 0.2475, 0.3666], ["Ge", 0.7501, 0.0026, 0.3659], ["Si", 0.5042, 0.7532, 0.3639], ["Ge", 0.7508, 0.5024, 0.3655], ["Si", 0.1236, 0.1264, 0.3186], ["Si", 0.3764, 0.3736, 0.3186], ["Si", 0.1236, 0.6264, 0.3186], ["Si", 0.3764, 0.8736, 0.3186], ["Si", 0.6236, 0.1264, 0.3186], ["Si", 0.8764, 0.3736, 0.3186], ["Si", 0.6236, 0.6264, 0.3186], ["Si", 0.8764, 0.8736, 0.3186], ["Si", 0.9986, 0.0014, 0.2741], ["Si", 0.2514, 0.2486, 0.2741], ["Si", 0.9986, 0.5014, 0.2741], ["Si", 0.2514, 0.7486, 0.2741], ["Si", 0.4986, 0.0014, 0.2741], ["Si", 0.7514, 0.2486, 0.2741], ["Si", 0.4986, 0.5014, 0.2741], ["Si", 0.7514, 0.7486, 0.2741], ["Ge", 0.1236, 0.3736, 0.2286], ["Si", 0.3764, 0.1264, 0.2286], ["Ge", 0.1236, 0.8736, 0.2286], ["Si", 0.3764, 0.6264, 0.2286], ["Ge", 0.6236, 0.3736, 0.2286], ["Si", 0.8764, 0.1264, 0.2286], ["Ge", 0.6236, 0.8736, 0.2286], ["Si", 0.8764, 0.6264, 0.2286], ["Si", 0.9986, 0.2486, 0.182], ["Ge", 0.2514, 0.0014, 0.182], ["Si", 0.9986, 0.7486, 0.182], ["Ge", 0.2514, 0.5014, 0.182], ["Si", 0.4986, 0.2486, 0.182], ["Ge", 0.7514, 0.0014, 0.182], ["Si", 0.4986, 0.7486, 0.182], ["Ge", 0.7514, 0.5014, 0.182], ["Si", 0.1236, 0.1264, 0.1365], ["Si", 0.3764, 0.3736, 0.1365], ["Si", 0.1236, 0.6264, 0.1365], ["Si", 0.3764, 0.8736, 0.1365], ["Si", 0.6236, 0.1264, 0.1365], ["Si", 0.8764, 0.3736, 0.1365], ["Si", 0.6236, 0.6264, 0.1365], ["Si", 0.8764, 0.8736, 0.1365], ["Si", 0.0008, 0.0009, 0.0894], ["Si", 0.2515, 0.2522, 0.0925], ["Si", 0.9954, 0.509, 0.0924], ["Si", 0.2504, 0.754, 0.0925], ["Si", 0.5028, 0.997, 0.0944], ["Si", 0.7589, 0.2445, 0.0905], ["Si", 0.4986, 0.5031, 0.0905], ["Si", 0.7542, 0.7484, 0.0897], ["Ge", 0.1209, 0.3819, 0.0494], ["Si", 0.3883, 0.1305, 0.0527], ["Ge", 0.125, 0.8733, 0.0439], ["Si", 0.3767, 0.6376, 0.0465], ["Ge", 0.6299, 0.3741, 0.0482], ["Si", 0.8864, 0.1268, 0.0397], ["Ge", 0.6205, 0.8708, 0.0458], ["Si", 0.8907, 0.6407, 0.0422], ["Si", 0.9964, 0.2832, 0.9976], ["Ge", 0.2738, 0.0084, 0.0025], ["Si", 0.0148, 0.7469, 0.9855], ["Ge", 0.2233, 0.5366, 0.0035], ["Si", 0.5256, 0.2285, 0.0057], ["Ge", 0.7254, 0.0123, 0.9975], ["Si", 0.4687, 0.7831, 0.9987], ["Ge", 0.773, 0.489, 0.0032], ["O", 0.4132, 0.162, 0.8866], ["O", 0.1358, 0.7966, 0.8182], ["O", 0.2021, 0.3342, 0.8737], ["Zr", 0.6613, 0.2686, 0.7656], ["Zr", 0.8502, 0.2304, 0.6488], ["Zr", 0.665, 0.9631, 0.7059], ["Zr", 0.1067, 0.7256, 0.8791], ["O", 0.9752, 0.3865, 0.6577], ["O", 0.6245, 0.8155, 0.566], ["O", 0.9557, 0.1412, 0.6097], ["Zr", 0.3909, 0.7094, 0.8167], ["Zr", 0.1161, 0.9871, 0.8293], ["O", 0.7675, 0.6154, 0.7586], ["Zr", 0.1121, 0.7429, 0.6334], ["O", 0.6048, 0.3726, 0.7047], ["O", 0.4501, 0.8637, 0.8527], ["O", 0.6794, 0.1762, 0.6093], ["Zr", 0.5495, 0.2433, 0.6579], ["Zr", 0.0246, 0.9911, 0.7041], ["O", 0.2501, 0.472, 0.6734], ["O", 0.8019, 0.1379, 0.7847], ["O", 0.9647, 0.1727, 0.7024], ["O", 0.4797, 0.6293, 0.6765], ["O", 0.1392, 0.6598, 0.9761], ["O", 0.782, 0.3783, 0.6133], ["Zr", 0.6113, 0.5607, 0.726], ["O", 0.5242, 0.6401, 0.8649], ["O", 0.8316, 0.3567, 0.7632], ["O", 0.3104, 0.8033, 0.7662], ["O", 0.4466, 0.4222, 0.8886], ["O", 0.8797, 0.3795, 0.4657], ["O", 0.9237, 0.9356, 0.8478], ["Zr", 0.9743, 0.223, 0.7743], ["O", 0.7437, 0.224, 0.5068], ["Zr", 0.1707, 0.5689, 0.5464], ["Zr", 0.3364, 0.2478, 0.5708], ["O", 0.2873, 0.4746, 0.9532], ["O", 0.9809, 0.6206, 0.8486], ["O", 0.4503, 0.1118, 0.6087], ["O", 0.6241, 0.9245, 0.6401], ["O", 0.0877, 0.2788, 0.9545], ["O", 0.4661, 0.3695, 0.622], ["Zr", 0.6303, 0.7285, 0.6329], ["Zr", 0.5922, 0.439, 0.8457], ["O", 0.0521, 0.1618, 0.8363], ["Zr", 0.8302, 0.8245, 0.5502], ["O", 0.643, 0.9842, 0.8602], ["O", 0.8825, 0.8723, 0.4765], ["O", 0.9642, 0.6766, 0.6662], ["Zr", 0.3134, 0.2663, 0.9273], ["O", 0.7522, 0.8828, 0.7626], ["Zr", 0.3551, 0.1163, 0.7515], ["O", 0.2555, 0.5654, 0.7957], ["O", 0.2825, 0.6625, 0.8805], ["O", 0.0335, 0.5914, 0.5916], ["O", 0.3814, 0.8928, 0.9821], ["O", 0.5345, 0.011, 0.5144], ["O", 0.6518, 0.7704, 0.7004], ["O", 0.4987, 0.2737, 0.5428], ["O", 0.0034, 0.8371, 0.5766], ["Zr", 0.6093, 0.6312, 0.5357], ["O", 0.2288, 0.0619, 0.5797], ["O", 0.2546, 0.665, 0.6013], ["O", 0.9242, 0.4243, 0.9017], ["Zr", 0.6044, 0.8182, 0.8951], ["O", 0.6161, 0.1283, 0.9835], ["O", 0.0513, 0.5112, 0.5014], ["O", 0.2794, 0.4373, 0.5716], ["Zr", 0.4706, 0.0546, 0.8423], ["O", 0.754, 0.7534, 0.8783], ["Zr", 0.8802, 0.5359, 0.627], ["O", 0.4492, 0.3012, 0.9693], ["Zr", 0.1451, 0.7025, 0.7556], ["Zr", 0.8514, 0.7397, 0.7169], ["Zr", 0.0193, 0.2806, 0.8904], ["O", 0.6965, 0.1541, 0.6975], ["O", 0.5113, 0.7204, 0.9503], ["O", 0.5221, 0.6156, 0.5948], ["O", 0.9655, 0.7134, 0.9307], ["O", 0.7869, 0.9889, 0.5629], ["O", 0.5335, 0.1197, 0.7816], ["Zr", 0.8943, 0.5134, 0.7971], ["Zr", 0.1416, 0.334, 0.6792], ["O", 0.0184, 0.3777, 0.8165], ["O", 0.7293, 0.55, 0.9507], ["O", 0.7856, 0.6817, 0.5939], ["O", 0.9288, 0.1253, 0.914], ["O", 0.2641, 0.1115, 0.9574], ["O", 0.4961, 0.5832, 0.4902], ["Zr", 0.3712, 0.5289, 0.6276], ["O", 0.2518, 0.2323, 0.5112], ["O", 0.9776, 0.8923, 0.9775], ["O", 0.6981, 0.4813, 0.5386], ["O", 0.5787, 0.4445, 0.7808], ["O", 0.2345, 0.6934, 0.5034], ["O", 0.3412, 0.2759, 0.7856], ["O", 0.4858, 0.9491, 0.7266], ["O", 0.7352, 0.9316, 0.944], ["Zr", 0.2122, 0.3848, 0.8067], ["O", 0.7417, 0.59, 0.6704], ["O", 0.4982, 0.6711, 0.7647], ["O", 0.7483, 0.7139, 0.4993], ["O", 0.4152, 0.1697, 0.6916], ["O", 0.0129, 0.8234, 0.7369], ["O", 0.2278, 0.2331, 0.6355], ["O", 0.2151, 0.7253, 0.6932], ["Zr", 0.6045, 0.0068, 0.5776], ["O", 0.1328, 0.3064, 0.747], ["Zr", 0.8446, 0.5871, 0.9005], ["Zr", 0.6679, 0.3131, 0.5566], ["Zr", 0.2984, 0.0406, 0.6453], ["O", 0.8536, 0.923, 0.6862], ["O", 0.8795, 0.3701, 0.9893], ["Zr", 0.0547, 0.0196, 0.5757], ["O", 0.1077, 0.9069, 0.8938], ["O", 0.0278, 0.0316, 0.5095], ["O", 0.3673, 0.3951, 0.4658], ["O", 0.006, 0.5858, 0.752], ["O", 0.6448, 0.2748, 0.8342], ["O", 0.0334, 0.0371, 0.77], ["O", 0.1119, 0.9365, 0.6436], ["O", 0.3715, 0.8768, 0.6507], ["Zr", 0.7789, 0.9811, 0.8148], ["Zr", 0.4067, 0.5774, 0.917], ["O", 0.2188, 0.0475, 0.7101], ["Zr", 0.9173, 0.9521, 0.918], ["Zr", 0.405, 0.7894, 0.7086], ["O", 0.2963, 0.033, 0.8117], ["O", 0.3804, 0.8657, 0.4731], ["O", 0.7564, 0.5167, 0.846]]}, "structure_after_r2scan": {"lattice_angstrom": [[10.99, 0.0, 0.0], [0.0, 10.99, 0.0], [0.0, 0.0, 30.185]], "sites_fractional": [["Si", 0.9757, 0.98, 0.4598], ["Si", 0.2775, 0.269, 0.4589], ["Si", 0.9813, 0.4714, 0.453], ["Si", 0.2733, 0.7592, 0.4573], ["Si", 0.4762, 0.97, 0.4639], ["Si", 0.7739, 0.2683, 0.455], ["Si", 0.4619, 0.4899, 0.4474], ["Si", 0.7803, 0.7659, 0.4496], ["Ge", 0.1247, 0.3601, 0.4115], ["Si", 0.3828, 0.1217, 0.4163], ["Ge", 0.1233, 0.872, 0.416], ["Si", 0.3663, 0.6308, 0.4038], ["Ge", 0.6207, 0.3726, 0.4132], ["Si", 0.8756, 0.1217, 0.4121], ["Ge", 0.6203, 0.8724, 0.4137], ["Si", 0.8865, 0.6228, 0.4084], ["Si", 0.9978, 0.2431, 0.3641], ["Ge", 0.2509, 0.0025, 0.3673], ["Si", 0.0049, 0.7519, 0.3642], ["Ge", 0.2424, 0.4955, 0.3628], ["Si", 0.4992, 0.2454, 0.3658], ["Ge", 0.7476, 0.9998, 0.3651], ["Si", 0.501, 0.7503, 0.3631], ["Ge", 0.7482, 0.5005, 0.3648], ["Si", 0.1236, 0.1264, 0.3186], ["Si", 0.3764, 0.3736, 0.3186], ["Si", 0.1236, 0.6264, 0.3186], ["Si", 0.3764, 0.8736, 0.3186], ["Si", 0.6236, 0.1264, 0.3186], ["Si", 0.8764, 0.3736, 0.3186], ["Si", 0.6236, 0.6264, 0.3186], ["Si", 0.8764, 0.8736, 0.3186], ["Si", 0.9986, 0.0014, 0.2741], ["Si", 0.2514, 0.2486, 0.2741], ["Si", 0.9986, 0.5014, 0.2741], ["Si", 0.2514, 0.7486, 0.2741], ["Si", 0.4986, 0.0014, 0.2741], ["Si", 0.7514, 0.2486, 0.2741], ["Si", 0.4986, 0.5014, 0.2741], ["Si", 0.7514, 0.7486, 0.2741], ["Ge", 0.1236, 0.3736, 0.2286], ["Si", 0.3764, 0.1264, 0.2286], ["Ge", 0.1236, 0.8736, 0.2286], ["Si", 0.3764, 0.6264, 0.2286], ["Ge", 0.6236, 0.3736, 0.2286], ["Si", 0.8764, 0.1264, 0.2286], ["Ge", 0.6236, 0.8736, 0.2286], ["Si", 0.8764, 0.6264, 0.2286], ["Si", 0.9986, 0.2486, 0.182], ["Ge", 0.2514, 0.0014, 0.182], ["Si", 0.9986, 0.7486, 0.182], ["Ge", 0.2514, 0.5014, 0.182], ["Si", 0.4986, 0.2486, 0.182], ["Ge", 0.7514, 0.0014, 0.182], ["Si", 0.4986, 0.7486, 0.182], ["Ge", 0.7514, 0.5014, 0.182], ["Si", 0.1236, 0.1264, 0.1365], ["Si", 0.3764, 0.3736, 0.1365], ["Si", 0.1236, 0.6264, 0.1365], ["Si", 0.3764, 0.8736, 0.1365], ["Si", 0.6236, 0.1264, 0.1365], ["Si", 0.8764, 0.3736, 0.1365], ["Si", 0.6236, 0.6264, 0.1365], ["Si", 0.8764, 0.8736, 0.1365], ["Si", 0.9994, 0.0003, 0.0889], ["Si", 0.2513, 0.2519, 0.0927], ["Si", 0.9955, 0.5074, 0.092], ["Si", 0.2497, 0.7538, 0.0924], ["Si", 0.5024, 0.9961, 0.0942], ["Si", 0.7565, 0.2449, 0.0899], ["Si", 0.4985, 0.5017, 0.0907], ["Si", 0.753, 0.7483, 0.0896], ["Ge", 0.1192, 0.3775, 0.0483], ["Si", 0.3837, 0.1267, 0.0527], ["Ge", 0.1213, 0.8683, 0.0438], ["Si", 0.3739, 0.6331, 0.0461], ["Ge", 0.6226, 0.3699, 0.0468], ["Si", 0.8823, 0.125, 0.0384], ["Ge", 0.6172, 0.8681, 0.0448], ["Si", 0.8857, 0.6368, 0.0417], ["Si", 0.9903, 0.2826, 0.9966], ["Ge", 0.2695, 0.0022, 0.0043], ["Si", 0.0117, 0.7449, 0.9876], ["Ge", 0.218, 0.5343, 0.0033], ["Si", 0.5156, 0.225, 0.0046], ["Ge", 0.7167, 0.0139, 0.997], ["Si", 0.4622, 0.7794, 0.9988], ["Ge", 0.7674, 0.4855, 0.0042], ["O", 0.3916, 0.1549, 0.8863], ["O", 0.1227, 0.7867, 0.8167], ["O", 0.187, 0.3231, 0.8716], ["Zr", 0.6447, 0.2602, 0.7662], ["Zr", 0.8336, 0.2234, 0.647], ["Zr", 0.654, 0.9522, 0.7043], ["Zr", 0.0914, 0.7168, 0.879], ["O", 0.9573, 0.3779, 0.6554], ["O", 0.6085, 0.8095, 0.5654], ["O", 0.9419, 0.1337, 0.609], ["Zr", 0.3705, 0.7021, 0.8176], ["Zr", 0.0979, 0.9778, 0.8269], ["O", 0.7455, 0.6034, 0.7577], ["Zr", 0.0998, 0.7336, 0.633], ["O", 0.591, 0.3629, 0.7037], ["O", 0.4285, 0.855, 0.8524], ["O", 0.6661, 0.1704, 0.6069], ["Zr", 0.5348, 0.2345, 0.6562], ["Zr", 0.0095, 0.9836, 0.7018], ["O", 0.2245, 0.4634, 0.6701], ["O", 0.7821, 0.1237, 0.7816], ["O", 0.9467, 0.1645, 0.7007], ["O", 0.4604, 0.6115, 0.676], ["O", 0.1357, 0.6576, 0.9752], ["O", 0.7635, 0.3746, 0.6126], ["Zr", 0.5901, 0.5502, 0.7261], ["O", 0.508, 0.6368, 0.8644], ["O", 0.8146, 0.348, 0.7634], ["O", 0.2962, 0.7953, 0.7648], ["O", 0.4327, 0.4186, 0.8874], ["O", 0.8719, 0.3768, 0.4644], ["O", 0.9043, 0.9301, 0.8463], ["Zr", 0.955, 0.2149, 0.7725], ["O", 0.7342, 0.2187, 0.5038], ["Zr", 0.1597, 0.5654, 0.5443], ["Zr", 0.3258, 0.2445, 0.5693], ["O", 0.2722, 0.467, 0.9519], ["O", 0.9649, 0.614, 0.8481], ["O", 0.4379, 0.1038, 0.6059], ["O", 0.6179, 0.9186, 0.639], ["O", 0.0775, 0.2772, 0.9518], ["O", 0.4414, 0.3595, 0.6232], ["Zr", 0.6121, 0.7208, 0.6325], ["Zr", 0.5782, 0.4328, 0.8455], ["O", 0.0344, 0.1541, 0.8336], ["Zr", 0.818, 0.8175, 0.5493], ["O", 0.6231, 0.9727, 0.8579], ["O", 0.8735, 0.8696, 0.4749], ["O", 0.9525, 0.6648, 0.6654], ["Zr", 0.2925, 0.2577, 0.9287], ["O", 0.7408, 0.8652, 0.7609], ["Zr", 0.3424, 0.1005, 0.7492], ["O", 0.2339, 0.5549, 0.7932], ["O", 0.267, 0.6519, 0.8791], ["O", 0.0196, 0.5844, 0.5904], ["O", 0.3759, 0.8895, 0.9814], ["O", 0.5268, 0.0091, 0.5126], ["O", 0.6065, 0.7648, 0.7002], ["O", 0.489, 0.276, 0.5427], ["O", 0.9903, 0.8311, 0.5745], ["Zr", 0.6006, 0.6242, 0.5355], ["O", 0.216, 0.0515, 0.5783], ["O", 0.241, 0.66, 0.5998], ["O", 0.901, 0.4144, 0.8977], ["Zr", 0.5864, 0.8087, 0.894], ["O", 0.6086, 0.1289, 0.9814], ["O", 0.0397, 0.5094, 0.5001], ["O", 0.2654, 0.4321, 0.5696], ["Zr", 0.4486, 0.0456, 0.8427], ["O", 0.7398, 0.7477, 0.8797], ["Zr", 0.8662, 0.5315, 0.6253], ["O", 0.4337, 0.2935, 0.9681], ["Zr", 0.1347, 0.6935, 0.7536], ["Zr", 0.8454, 0.7241, 0.7189], ["Zr", 0.0026, 0.2744, 0.8881], ["O", 0.6808, 0.1431, 0.6947], ["O", 0.4994, 0.7153, 0.9496], ["O", 0.5083, 0.6062, 0.5938], ["O", 0.9573, 0.7011, 0.9308], ["O", 0.7738, 0.9822, 0.5603], ["O", 0.5141, 0.1191, 0.784], ["Zr", 0.8753, 0.5062, 0.7985], ["Zr", 0.1227, 0.3216, 0.677], ["O", 0.0018, 0.3712, 0.8153], ["O", 0.7174, 0.5437, 0.9515], ["O", 0.7682, 0.6721, 0.5913], ["O", 0.9164, 0.1213, 0.9129], ["O", 0.2462, 0.1034, 0.9588], ["O", 0.4886, 0.578, 0.4898], ["Zr", 0.3533, 0.5222, 0.6272], ["O", 0.2453, 0.2272, 0.5093], ["O", 0.9681, 0.8858, 0.9744], ["O", 0.6914, 0.4745, 0.5356], ["O", 0.5562, 0.4323, 0.7806], ["O", 0.226, 0.6893, 0.5016], ["O", 0.3163, 0.2637, 0.7794], ["O", 0.4732, 0.946, 0.729], ["O", 0.7247, 0.933, 0.9433], ["Zr", 0.1947, 0.3737, 0.8048], ["O", 0.7282, 0.5963, 0.67], ["O", 0.4774, 0.657, 0.7654], ["O", 0.7377, 0.7098, 0.4981], ["O", 0.4032, 0.1544, 0.689], ["O", 0.0076, 0.8176, 0.7334], ["O", 0.2143, 0.2235, 0.6333], ["O", 0.2046, 0.7116, 0.6914], ["Zr", 0.5925, 0.999, 0.5758], ["O", 0.1055, 0.3069, 0.7447], ["Zr", 0.8303, 0.5818, 0.9017], ["Zr", 0.6606, 0.3071, 0.5539], ["Zr", 0.2856, 0.0322, 0.6431], ["O", 0.8383, 0.9054, 0.6854], ["O", 0.8772, 0.3729, 0.9867], ["Zr", 0.0419, 0.0135, 0.5739], ["O", 0.091, 0.8992, 0.8907], ["O", 0.0181, 0.0291, 0.5082], ["O", 0.3609, 0.3921, 0.4645], ["O", 0.9744, 0.5965, 0.7526], ["O", 0.6419, 0.2728, 0.8342], ["O", 0.015, 0.0285, 0.7676], ["O", 0.0998, 0.9265, 0.642], ["O", 0.3644, 0.8711, 0.6517], ["Zr", 0.7596, 0.9685, 0.813], ["Zr", 0.3918, 0.5704, 0.9176], ["O", 0.2008, 0.0447, 0.7076], ["Zr", 0.902, 0.9477, 0.9173], ["Zr", 0.4011, 0.7814, 0.7094], ["O", 0.2778, 0.0235, 0.8098], ["O", 0.3734, 0.8632, 0.4721], ["O", 0.738, 0.5194, 0.8454]]}, "definitions": "The barrier for holes is the channel's valence edge less the insulator's, and that for electrons is the insulator's conduction edge less the channel's. By our own rule, the glass's valence edge passes over one filled level for every 20 anions, which in oxides usually puts it 0.2 to 0.7 eV under the highest, and with nitrogen can put it further. Its conduction edge passes over up to as many empty levels that are spread over fewer than ten atoms.", "notes_on_the_results": {"why_null": "On silicon, melts by this potential put the conduction edges of Al₂O₃, AlN and ZrO₂ 0.9 to 1.7 eV below those from internal photoemission. Si₃Ge wasn't compared, but its faces are mostly silicon, so its barriers are left null too where the cations are mostly Al or mostly Zr."}, "run_times": ["r²SCAN and HSE06 on the channel's crystal in our DFT code (8 atoms): 120 s on 16 vCPUs (Intel Xeon).", "melt, quench and vibrations of the glass with PET-MAD, 6 runs (99 atoms): 888 to 1,535 s each on 4 vCPUs (AMD EPYC, Intel Xeon).", "r²SCAN relaxation of the glass in our DFT code, 6 runs (99 atoms): 70 to 394 s each on 16 vCPUs (AMD EPYC, Intel Xeon).", "levels of the glass in our DFT code, once with HSE06 and twice with dielectric-dependent PBE0, 6 runs (99 atoms): 195 to 486 s each on 16 vCPUs (AMD EPYC, Intel Xeon).", "melt and quench of the insulator on the channel with PET-MAD, 10 runs (218 atoms): 544 to 1,538 s each on 16 vCPUs (AMD EPYC, Intel Xeon).", "r²SCAN relaxation of the stack in our DFT code, 10 runs (218 atoms): 156 to 1,355 s each on 16 vCPUs (AMD EPYC, Intel Xeon)."]}